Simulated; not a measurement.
{"formula": "Th3Si2", "space_group": "P4/mbm", "property": "a structure, formation energy and energy above competing phases from up to four learned potentials", "method": {"name": "a look by learned potentials, starting from the crystal as relaxed in r²SCAN", "program": "UPET 0.3.1; MACE 0.3.16; ASE 3.30", "run_in": "the learned potential PET-MAD", "as_run": ["Learned potentials relaxed the crystal again, with its symmetry kept, so the structure and all values here come from their relaxations and not from DFT's. They give no moments and no gap. This is PET-MAD's structure."], "in_general": "Up to four learned potentials, and not DFT, relax the crystal, its elements and its likeliest competing phases: PET-MAD 1.6 and PET-OMATPES, which learned r²SCAN, and PET-OMat and MACE-MPA-0, which learned PBE. The first that suits it gives the values. None has dispersion or tells magnetic orders apart. For nine in ten dense, nonmagnetic crystals, volume was within 1% of r²SCAN's, and energy above competing phases within 25 meV per atom. ASE relaxes each structure, and our own scripts compare their energies. A gas is taken as a solid, with a fixed correction to r²SCAN's gas in the potentials that learned that functional."}, "notes": ["potential | learned from | space group | volume (Å³ per atom) | formation energy (eV per atom) | height above the lowest mixture (meV per atom)", "Fixed settings of the potentials' relaxations of a crystal and its competing phases, unless a run says otherwise: BFGS moves the atoms and the cell together, in steps of up to 0.15 Å, until the forces are under 0.003 eV/Å or ten energies in a row lie within 0.04 meV per atom. It stops after 300 steps, or fewer in a cell of over 20 atoms, and has then settled only if its energy moved by under 2 meV per atom in the last fifth of those steps."], "values": {"volume_in_a_learned_potential_at_its_own_relaxed_structure_in_Å³_per_atom": 25.06, "formation_energy_in_a_learned_potential_at_its_own_relaxed_structures_in_eV_per_atom": -0.684, "energy_above_competing_phases_in_a_learned_potential_at_its_own_relaxed_structures_in_meV_per_atom": -37}, "structure": {"cell": {"a": 7.856, "c": 4.167}, "sites": [["Th", "2a", 0, 0, 0], ["Th", "4h", 0.1807, 0.6807, 0.5], ["Si", "4g", 0.3877, 0.8877, 0]], "relaxed_in": "r²SCAN", "starting_structure": "a calculated one from the Materials Project"}, "notes_on_the_results": {"notes": ["Learned potentials relaxed the crystal again, with its symmetry kept, so the structure and all values here come from their relaxations and not from DFT's. They give no moments and no gap. This is PET-MAD's structure.", "Relaxed Th₃Si₂: space group P4/mbm, 10 atoms in the primitive cell, 25.06 Å³ per atom, 9.97 g/cm³", "{\"group\": \"P4/mbm\", \"cell\": {\"a\": 7.733, \"c\": 4.191}, \"sites\": [[\"Th\", \"2a\", 0, 0, 0], [\"Th\", \"4h\", 0.1811, 0.6811, 0.5], [\"Si\", \"4g\", 0.3886, 0.8886, 0]]}", "Neighbours: Th1 has 4 Si at 3.13 Å and 8 Th at 3.53 Å. Th2 has 6 Si (2 at 3.09 and 4 at 3.13 Å) and 9 Th (4 at 3.53, 1 at 3.96 and 4 at 4.01 Å). Si has 1 Si at 2.44 Å and 8 Th (2 at 3.09 and 6 at 3.13 Å).", "PET-MAD | r²SCAN | P4/mbm | 25.06 | −0.684 | −37", "PET-OMATPES | r²SCAN | P4/mbm | 25.72 | −0.682 | −31", "PET-OMat | PBE | P4/mbm | 25.72 | −0.647 | −56", "MACE-MPA-0 | PBE | P4/mbm | 25.59 | −0.655 | −53", "Each potential's energies are on its own scale. It relaxed the elements too, and the listed phases that were likeliest to compete: 4 compounds of other formulas. In PET-MAD the energy above these competing phases is −37 meV per atom, which is the height above the mixture.", "In PET-MAD and PET-OMATPES, the lowest mixture is 60% Th₅Si₄ (structure by analogy, space group P4_12_12) and 40% Th₂Si (structure by analogy, space group I4/mcm), by atoms. In PET-OMat and MACE-MPA-0, it is 60% Th₂Si (structure by analogy, space group I4/mcm) and 40% ThSi (from the Materials Project, space group Pnma), by atoms.", "Relaxing the crystal took 11 steps in PET-MAD, 11 steps in PET-OMATPES (from PET-MAD's result), 4 steps in PET-OMat and 10 steps in MACE-MPA-0."]}, "run_times": {"this_calculation": ["The learned potentials MACE-MPA-0, PET-MAD, PET-OMat and PET-OMATPES, relaxation in each, 10 runs: from 22 s (2 atoms) to 53 s (36 atoms) on 4 vCPUs (AMD EPYC), summing to 5.4 min."]}}